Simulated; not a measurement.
{"formula": "Hf6ZnIn", "space_group": "P4/mmm", "property": "plasma frequency and Fermi velocity", "method": {"name": "r²SCAN", "program": "The DFT code and BoltzTraP2 26.3.1", "known_error": "In our tests on 28 metals, its plasma frequencies missed the measured ones by 13% in the median and were mostly too high, most of all in the magnets Fe and FeSn, at 1.7 and 2.6 times the measured."}, "notes": ["BoltzTraP2 interpolated the bands from 792 irreducible k-points. The sums over the Fermi surface are at 300 K, without spin–orbit coupling. The plasma frequency is Drude's, unscreened. All electrons are taken to have one mean free path λ, which isn't calculated. Correlations that make electrons heavier are left out."], "values": {"plasma_frequency_eV": 3.34, "rms_fermi_velocity_1e5_m_per_s": 3.32, "resistivity_times_mean_free_path_1e-16_ohm_m2": 16.1, "lowest_plasma_frequency_eV": 3.33, "highest_plasma_frequency_eV": 3.34, "resistivity_times_mean_free_path_along_best_axis_1e-16_ohm_m2": 15.7, "resistivity_times_mean_free_path_along_worst_axis_1e-16_ohm_m2": 16.8}, "structure": {"cell": {"a": 4.358, "c": 8.676}, "sites": [["Hf", "1a", 0, 0, 0], ["Hf", "1b", 0, 0, 0.5], ["Hf", "4i", 0, 0.5, 0.2427], ["Zn", "1c", 0.5, 0.5, 0], ["In", "1d", 0.5, 0.5, 0.5]], "relaxed_in": "r²SCAN", "starting_structure": "a calculated one from the Alexandria database"}, "ground_state": {"method": "r²SCAN", "program": "dft", "energy_above_hull_meV_per_atom": 45, "magnetic_order": "none"}, "notes_on_the_results": {"notes": ["The plasma frequency is 3.34 eV in the ab plane and 3.33 along c, with a root mean square of 3.34. On their own k-mesh, these sums have 0.80 states per eV and atom at the Fermi level.", "The resistivity times λ is 15.7 × 10⁻¹⁶ Ω m² in the ab plane and 16.8 along c, with a harmonic mean of 16.1."]}, "run_times": {"this_property": ["r²SCAN single point with band energies, 2 runs (8 atoms, 294 k-points): 19 s (bands at 56 k-points) and 24 s (bands at 126 k-points) on 4 vCPUs (AMD EPYC).", "r²SCAN single point with band energies, 5 runs (8 atoms, 294 k-points): from 11 s (bands at 312 k-points) to 24 s (bands at 792 k-points) on 16 vCPUs (AMD EPYC), summing to 92 s.", "BoltzTraP2, band interpolation and Boltzmann transport, 4 runs (8 atoms, 6 bands): from 3 s (126 irreducible k-points) to 7 s (792 irreducible k-points) on 4 vCPUs (AMD EPYC), summing to 18 s.", "Together these used 29 vCPU-minutes."]}}